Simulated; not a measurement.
{"formula": "YScO3", "space_group": "P6_3cm", "property": "point defect", "of": {"defect": "interstitial Y"}, "method": {"name": "HSE06 supercell at one k-point, with the atoms held where r²SCAN left them after a search in PBEsol, and corrected for its size", "program": "VASP 6.6.1, with our DFT code for the band gap and the permittivities, and pydefect 0.10.1 for the correction"}, "notes": ["Charges from +3 to +1 were calculated, in a supercell of 90 atoms whose images lie 10.7 Å apart. There, at one mean-value k-point, away from Γ, VASP relaxed eight defect structures with PBEsol, and then, with r²SCAN, the best at each charge that the defect held. A relaxation stops, often at its first step in the second functional, once it is predicted to gain under 4 meV more in the first or 8 meV in the second, and that gain is counted. One that runs out of steps may have up to 50 meV left. The size correction (after Kumagai and Oba) uses a static permittivity of 13.2 to 19.0 by axis.", "Each charge's spin was chosen at a k-point that splits degenerate levels, and in PBEsol unless another came close there, so a higher one may be the true one. Only its likeliest places were calculated, so a lower one may have been missed. Only the nearest neighbours are listed, so longer bonds may be left out.", "The remaining notes are on the crystal's structure and ground state.", "The gap in r²SCAN is typically 20 to 30% too narrow, by our tests."], "caution": "Some of these results are doubtful; see the notes after them.", "values": {"host_band_gap_eV": 4.88, "stable_charges": [3, 2, 1, 0], "further_charges_may_be_stable": true, "transition_levels": [{"charges": "+3/+2", "above_valence_band_eV": 3.66, "below_conduction_band_eV": 1.22}, {"charges": "+2/+1", "above_valence_band_eV": 4.41, "below_conduction_band_eV": 0.47}, {"charges": "+1/0", "above_valence_band_eV": null, "below_conduction_band_eV": null}]}, "structure": {"cell": {"a": 6.168, "c": 12.178}, "sites": [["Y", "2a", 0, 0, 0], ["Y", "4b", "1/3", "2/3", 0.0382], ["Sc", "6c", 0.3337, 0, 0.2726], ["O", "2a", 0, 0, 0.2979], ["O", "4b", "1/3", "2/3", 0.2532], ["O", "6c", 0.3081, 0, 0.105], ["O", "6c", 0.3588, 0, 0.4392]], "relaxed_in": "r²SCAN", "starting_structure": "a calculated one from the Materials Project"}, "ground_state": {"method": "r²SCAN", "program": "our DFT code", "energy_above_hull_meV_per_atom": 24, "magnetic_order": "none"}, "notes_on_the_results": {"notes": ["VASP then ran HSE06 on four of the defect's structures and on the perfect cell, with the atoms held. Those are the states that were stable in r²SCAN or might become so, and the hybrid hasn't tested any other charge. The valence-band top is the perfect cell's highest level, moved by r²SCAN's step from its k-point to the true top, and the gap of 4.9 eV is HSE06's by our DFT code.", "As the Fermi level rises through the gap, the defect's charge goes from +3 to +2, then +1, then 0. (+3/+2) lies 3.66 eV above the valence-band top and 1.22 eV below the conduction-band bottom. (+2/+1) lies 4.41 eV above the valence-band top and 0.47 eV below the conduction-band bottom. (+1/0) isn't settled: at a charge of 0, its electron might trap itself in so polar a crystal, and no distortion that would trap it was calculated. It isn't known whether the defect can turn negative.", "Counting from the valence-band top, the study from r²SCAN's energies, in the same gap, has (+3/+2) at 3.46 eV; (+2/+1) not settled; (+1/0) not settled. That study's energy at a charge of +2 isn't plain r²SCAN's, whose self-interaction tends to spread a carrier. The trapped electron's energy is taken from its orbital, as calculated in the same structure without that carrier. Not all of that study's levels are settled.", "At a charge of +3, it has 6 O at 2.10 to 2.43 Å. At a charge of +2, with one unpaired electron and 77% of the atoms' spin on three Sc, it has 6 O at 2.11 to 2.44 Å. At a charge of +1, it has 6 O at 2.12 to 2.49 Å.", "With self-interaction taken out, the study in r²SCAN traps an electron 1.42 eV from the conduction-band bottom, at a charge of +2. Methods can differ by half an eV or more on such a carrier, even on one structure.", "HSE06 often makes so wide a gap too narrow, by a few tenths of an eV or, in the widest, by over 2 eV, so levels may lie further from one edge or both than is given, and one just inside the true gap may be missed.", "The remaining notes are on the crystal's structure and ground state.", "Another structure of this formula, one from the Materials Project in space group Pnma, lies 9 meV per atom below the crystal."], "on_the_method": {"known_error": "This sort of defect wasn't checked systematically, but donors' levels deeper than 0.1 eV were 0.3 eV from measured ones on average, and anion vacancies' 0.5 eV."}}, "run_times": {"this_property": ["Our DFT code, r²SCAN single point (30 atoms, 32 k-points): 16 s on 4 vCPUs (AMD EPYC).", "Our DFT code, HSE06 single point with band energies (30 atoms, 18 k-points, bands at 1 k-point): 80 s on 16 vCPUs (AMD EPYC).", "Our DFT code, r²SCAN single point with band energies (30 atoms, 75 k-points, bands at 4 k-points): 20 s on 4 vCPUs (AMD EPYC).", "Our DFT code, r²SCAN DFPT Γ-point phonons, permittivity and Born charges with their ground state (30 atoms, 32 k-points, further k-points of its own for the field's response): 98 s on 16 vCPUs (AMD EPYC).", "pydefect, finite-size charge corrections, 22 runs: 2 to 5 s each on 4 vCPUs, summing to 59 s.", "Its runs, timed or not, include those on the perfect crystal, and the semilocal search for the defect's structures."]}}